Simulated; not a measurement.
{"formula": "ZnGa2Te3S", "space_group": "P1", "property": "Seebeck coefficient against doping and temperature", "of": {"carriers": "electrons"}, "method": {"name": "Boltzmann equation at a constant relaxation time, on r²SCAN's bands with spin–orbit coupling and without rVV10", "program": "The DFT code and BoltzTraP2 26.3.1", "known_error": "In our only tests with gaps over 1 eV in r²SCAN, on three oxides and TiCoSb, whose gaps reach 2.2 eV, it fell short of all 14 measured coefficients, typically by a third."}, "notes": ["BoltzTraP2 interpolated the bands from 640 k-points that symmetry leaves distinct, and misses further points near the edges by about 1 meV.", "Each mass is that of one parabolic band with as many electrons and the same conductivity or Seebeck coefficient.", "The values without an axis are for grains of all orientations side by side. In so low a symmetry the axes are the conductivity's principal ones, which are found anew at each doping and temperature.", "While one sign of carrier conducts, the coefficient depends on how the relaxation time changes with energy, and not on its length. The second set of values has scattering in proportion to the density of states, which in doped crystals missed measurements by more, nearly always falling short, and sometimes had the wrong sign.", "Doping only moves the Fermi level in the static crystal's bands, which is crude at 10²¹ per cm³. Phonon drag and polarons are left out, and whether the crystal can be so doped or so heated isn't calculated.", "The remaining notes are on the crystal's structure and ground state.", "The gap in r²SCAN+rVV10 is typically 20 to 30% too narrow, by our tests.", "With spin–orbit coupling a gap in r²SCAN+rVV10 is usually too narrow, so it needn't be nearer the real one than the gap without."], "caution": "Some of these results are doubtful; see the notes after them.", "structure": {"cell": {"a": 5.817, "b": 5.843, "c": 6.986, "alpha": 114.53, "beta": 113.03, "gamma": 91.38}, "sites": [["Zn", "1a", 0, 0, 0], ["Ga", "1a", 0.5345, 0.5364, 0.0028], ["Ga", "1a", 0.7601, 0.3014, 0.5267], ["Te", "1a", 0.147, 0.1331, 0.7376], ["Te", "1a", 0.3871, 0.8898, 0.2806], ["Te", "1a", 0.9236, 0.4291, 0.2779], ["S", "1a", 0.6452, 0.6459, 0.7617]], "relaxed_in": "r²SCAN+rVV10", "starting_structure": "a calculated one from the Open Quantum Materials Database"}, "values": {"net_doping_per_cm3": [1e+18, 1e+19, 1e+20, 1e+21], "seebeck_coefficient_microvolt_per_K": {"300 K": [-315, -137, -59, null], "600 K": [-420, -233, -120, null], "900 K": [-512, -322, -180, -96]}, "seebeck_coefficient_with_scattering_by_density_of_states_microvolt_per_K": {"300 K": [-266, -95, 10, null], "600 K": [-348, -159, -13, null], "900 K": [-406, -212, -49, 12]}, "seebeck_coefficient_by_axis_microvolt_per_K": {"best conducting": {"300 K": [-317, -138, -59, null], "600 K": [-422, -235, -119, null], "900 K": [-512, -322, -178, -100]}, "second": {"300 K": [-315, -137, -56, null], "600 K": [-418, -230, -115, null], "900 K": [-506, -316, -174, -90]}, "third": {"300 K": [-311, -134, -67, null], "600 K": [-420, -235, -132, null], "900 K": [-523, -334, -195, -97]}}, "conductivity_over_relaxation_time_1e18_per_ohm_m_s": {"300 K": [0.12, 1.1, 9.3, null], "600 K": [0.11, 1.0, 8.7, null], "900 K": [0.093, 0.91, 7.8, 49]}, "conductivity_over_relaxation_time_by_axis_1e18_per_ohm_m_s": {"best conducting": {"300 K": [0.15, 1.5, 13, null], "600 K": [0.14, 1.4, 12, null], "900 K": [0.12, 1.2, 11, 66]}, "second": {"300 K": [0.13, 1.3, 10, null], "600 K": [0.12, 1.2, 9.7, null], "900 K": [0.11, 1.0, 8.6, 52]}, "third": {"300 K": [0.061, 0.59, 4.8, null], "600 K": [0.056, 0.54, 4.6, null], "900 K": [0.05, 0.49, 4.3, 31]}}, "undoped_seebeck_coefficient_microvolt_per_K": {"900 K": -336}, "undoped_seebeck_coefficient_with_scattering_by_density_of_states_microvolt_per_K": {"900 K": -660}, "undoped_seebeck_coefficient_by_axis_microvolt_per_K": {"best conducting": {"900 K": -278}, "second": {"900 K": -325}, "third": {"900 K": -538}}, "undoped_conductivity_over_relaxation_time_1e18_per_ohm_m_s": {"900 K": 0.0017}, "undoped_conductivity_over_relaxation_time_by_axis_1e18_per_ohm_m_s": {"best conducting": {"900 K": 0.0024}, "second": {"900 K": 0.0019}, "third": {"900 K": 0.00079}}, "undoped_carriers_of_each_sign_per_cm3": {"900 K": 1.3e+16}, "fermi_level_above_the_conduction_band_bottom_eV": {"300 K": [-0.03, 0.06, 0.25, null], "600 K": [-0.12, 0.02, 0.22, null], "900 K": [-0.24, -0.05, 0.17, 0.48]}, "conductivity_mass_in_electron_masses": {"300 K": [0.24, 0.25, 0.3, null], "600 K": [0.26, 0.27, 0.32, null], "900 K": [0.3, 0.31, 0.36, 0.57]}, "seebeck_mass_in_electron_masses": {"300 K": [0.25, 0.25, 0.43, null], "600 K": [0.28, 0.3, 0.48, null], "900 K": [0.39, 0.4, 0.58, 1.1]}, "highest_power_factor_over_relaxation_time_1e10_W_per_m_K2_s": {"300 K": 7.2, "600 K": 25, "900 K": 45}, "doping_at_that_power_factor_per_cm3": {"300 K": 8e+20, "600 K": 9e+20, "900 K": 9e+20}, "seebeck_coefficient_at_that_power_factor_microvolt_per_K": {"300 K": -39, "600 K": -72, "900 K": -101}, "with_a_coefficient_of_at_least_100_microvolt_per_K": {"highest_power_factor_over_relaxation_time_1e10_W_per_m_K2_s": {"300 K": 2.1, "600 K": 19}, "doping_at_that_power_factor_per_cm3": {"300 K": 1e+19, "600 K": 3e+20}, "seebeck_coefficient_at_that_power_factor_microvolt_per_K": {"300 K": -130, "600 K": -100}}, "gap_of_these_bands_eV": 1.28}, "ground_state": {"method": "r²SCAN+rVV10", "program": "dft", "energy_above_hull_meV_per_atom": 29, "magnetic_order": "none"}, "notes_on_the_results": {"notes": ["The bands have a gap of 1.28 eV, against a gap of 1.47 eV without spin–orbit coupling.", "Within 0.3 eV of their bottom, the conduction bands have minima at the zone-boundary point k = (0.5, 0.5, −0.5) (one valley), at Γ (one valley, 0.21 eV higher) and at the zone-boundary point k = (0, 0, 0.5) (one valley, 0.25 eV higher). Here k is in the reciprocal axes of the conventional cell. Valleys with a barrier of under 15 meV between them count as one.", "The undoped values hang on the gap, and the coefficient above all on the assumption that electrons and holes have the same relaxation time. At 900 K they hold only for a perfect crystal, since a real one's defects can outnumber so few carriers. At 300 and 600 K the gap is too wide for the sums to give them.", "A null Seebeck coefficient at one doping is where the Fermi level would lie over 0.5 eV beyond the gap, which wasn't calculated.", "The highest power factor is sought among the dopings of 10¹⁷ to 10²¹ per cm³ that give the coefficient the carriers' own sign, and leave the Fermi level within 0.5 eV of the gap. At 300 K it is still rising at one of those limits. At 300 and 600 K its coefficient is under 100 μV/K in size, so the carriers' own conduction of heat would leave a poor thermoelectric."]}, "run_times": {"this_property": ["r²SCAN single point (7 atoms, 4×4×4 k-mesh): 15 s on 4 vCPUs (AMD EPYC).", "r²SCAN single point (7 atoms, 240 k-points): 13 s on 16 vCPUs (AMD EPYC).", "r²SCAN single point with band energies (7 atoms, 4×4×4 k-mesh, bands at 196 k-points): 15 s on 16 vCPUs (AMD EPYC).", "r²SCAN single point with band energies (7 atoms, 4×4×4 k-mesh, bands at 30 k-points): 20 s on 4 vCPUs (AMD EPYC).", "r²SCAN+SOC single point with band energies, 3 runs (7 atoms, 4×4×4 k-mesh): from 62 s (bands at 122 k-points) to 98 s (bands at 306 k-points) on 16 vCPUs (Intel Xeon), summing to 4.1 min.", "BoltzTraP2, band interpolation and Boltzmann transport (7 atoms, 14 bands, 640 irreducible k-points): 14 s on 4 vCPUs (Intel Xeon).", "BoltzTraP2, band interpolation and search for valleys (7 atoms, 14 bands, 640 irreducible k-points): 10 s on 4 vCPUs (Intel Xeon).", "Together these used 77 vCPU-minutes."]}}